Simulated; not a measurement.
{"formula": "KMn(CO3)F", "space_group": "P-6c2", "property": "altermagnetism and spin splitting", "method": {"name": "r²SCAN+U (U = 1.7 eV on Mn)", "program": "dft", "known_error": "Its classing of a given order agreed with a second analysis for all 137 antiferromagnets in our tests, so it is as sure as the calculated order and structure."}, "notes": ["These values belong to the calculated collinear order, which may well not be the real one, and another order would have others.", "The remaining notes are on the crystal's structure and ground state.", "In our tests on oxides of divalent Mn or Ni, the gap in r²SCAN with a U was mostly too narrow, by up to 1.8 eV.", "r²SCAN+U can choose the wrong magnetic order, or give one to a crystal that really has none."], "structure": {"cell": {"a": 5.118, "c": 8.456}, "sites": [["K", "2a", 0, 0, 0], ["Mn", "2d", "1/3", "2/3", 0.25], ["C", "2f", "2/3", "1/3", 0.25], ["O", "6k", 0.3949, 0.1094, 0.25], ["F", "2c", "1/3", "2/3", 0]], "relaxed_in": "r²SCAN+U (U = 1.7 eV on Mn)", "starting_structure": "a calculated one from the Open Quantum Materials Database"}, "values": {"is_altermagnet": false, "largest_spin_moment_within_a_sphere_μB": 4.21, "best_other_order_less_best_altermagnet_meV_per_magnetic_atom": -2.8}, "ground_state": {"method": "r²SCAN+U", "program": "dft", "energy_above_hull_meV_per_atom": 0, "magnetic_order": "antiferromagnetic"}, "notes_on_the_results": {"notes": ["In the calculated order, spins are opposed in all of the Mn–Mn pairs at 4.23 Å and in 2/3 at 5.12 Å. The real crystal's pattern can be another.", "It isn't an altermagnet, since a translation takes one spin's atoms to the other's, which makes the two spins' bands the same at every k-point. Of the orders that were searched, the best altermagnet lies 2.8 meV per Mn higher. That compares the best order of each sort on the structure and k-points of the search's rougher runs, and so leaves out what each gains by relaxing."]}}